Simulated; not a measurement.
{"material": "TiN(001) on Ta₂O₅(100) (B-type pentoxide structure)", "family": "metal films on oxides and halides", "design": {"metal": "TiN(001)", "substrate": "Ta2O5(100)"}, "interface": "TiN(001) on Ta₂O₅(100) (B-type pentoxide structure)", "metal_structure": "rock salt", "model": "A clean film on a clean face, at 0 K. It is strained to a common cell with at least six of its atoms to a layer, and never to a smaller one or a multiple of that, even where the two lattices match, so it usually meets the face at many different sites. The work of adhesion is the work to part them, or twice the metal's surface energy if that is less. The contact angle follows from it by the Young–Dupré equation.", "method": "r²SCAN+rVV10 with PAW at 450 eV, in the DFT code. The learned potential PET-MAD searched for the face's reconstruction and the film's placing, and DFT relaxed the lowest that it found, with the ceramic's lower half held and the film's outer layers rigid. There is no dipole correction. Each material's crystal and surface energy, and an insulator's band edges, were calculated once beforehand, and aren't among this design's timed runs.", "check_against_measurements": {"summary": "The work of adhesion was compared with published wetting, mostly read at second hand (Harding 1970, Ogino 1973, Li 1992, Gladkikh 2015, and others). Nearly all is of liquid drops, whose works were divided by 0.78, the median ratio of the liquids' measured tensions to the calculated surface energies. On 46 pairs, changes were 0.73 J/m² off, against 0.84 for predicting none, but changes of substrate alone were no better than predicting none, and Fe, Co and Ni on silica came out about 1 J/m² too low. So the least change is supported only for a change of metal. A single contact angle, fitted to all pairs, does better, at 0.60. Pairs that reacted in the laboratory were left out, though some are allowed here, such as Ti on MgO. The angle was not scored, and the height and the barrier are unchecked. Three pairs that were found later, on Y₂O₃ and BaTiO₃, were missed by 0.4 to 0.6 J/m², and leave those figures nearly as they are. Only 16 of the listed crystals were compared, so the rest are unchecked, as are films of Sb, Bi and compounds.", "properties": {"work of adhesion": {"bar": "missed, with an error in a change of 0.73 J/m² where at most 0.45 was allowed, and 73% of signs right where 80% were needed", "least_change_taken_as_resolved": "0.8 J/m²"}}, "failed": {"a work of adhesion's change between two substrates": "an error in a change of 0.68 J/m², against a bar of 0.45 and 0.60 for predicting no change"}}, "warnings": ["A barrier below about 1 eV may be no barrier at all, since r²SCAN's Fermi level stops near its own conduction edge, which lies up to 0.8 eV below HSE06's.", "There is no Hubbard U, and no spin unless the metal is a magnet, so electrons that pass to the oxide's cations are poorly described.", "The film is perfectly ordered, and none of its elements is let gather at a face. Its contact angle is only formal."], "work_of_adhesion_J_per_m2": 1.04, "work_to_part_J_per_m2": 1.04, "work_to_part_before_sides_relax_J_per_m2": 1.9, "work_to_part_by_PET_MAD_J_per_m2": 0.63, "given_back_as_sides_relax_J_per_m2": {"film": 0.29, "ceramic": 0.57}, "contact_angle_degrees": 115, "metal_surface_energy_J_per_m2": 1.78, "ceramic_surface_energy_mean_of_both_faces_J_per_m2": 1.26, "first_layer_above_highest_ceramic_atom_angstrom": 2.07, "first_layer_to_nearest_ceramic_atom": {"N–O": {"least_angstrom": 2.52, "mean_angstrom": 2.79, "film_atoms": 12, "film_atoms_near_the_least": 9, "near_means_within_angstrom": 0.35}, "N–Ta": {"least_angstrom": 2.07, "mean_angstrom": 3.3, "film_atoms": 12, "film_atoms_near_the_least": 1, "near_means_within_angstrom": 0.35}, "Ti–O": {"least_angstrom": 2.05, "mean_angstrom": 2.49, "film_atoms": 12, "film_atoms_near_the_least": 8, "near_means_within_angstrom": 0.35}, "Ti–Ta": {"least_angstrom": 3.0, "mean_angstrom": 3.32, "film_atoms": 12, "film_atoms_near_the_least": 9, "near_means_within_angstrom": 0.35}}, "in_the_top_angstrom_of_a_cell_of_the_bare_face": "4 O and 2 Ta", "area_angstrom2": 106.8, "film_principal_strains": [0.0504, -0.0504], "angle_as_laid_between_film_shortest_in_plane_bond_and_face_shortest_repeat_degrees": 24.5, "k_mesh": [3, 3, 1], "electron_barrier_with_HSE06_edges_eV": 0.43, "ceramic_HSE06_gap_on_its_mesh_eV": 4.79, "barrier_range_over_the_middle_atoms_eV": 1.3, "barrier_definition": "The bulk's HSE06 conduction edge, lined up on the electrostatic potential at the slab's middle atoms, less the slab's r²SCAN+rVV10 Fermi level. The range is the span of those atoms' line-ups. That span is between single sites of a thin, relaxed slab, and isn't the mean's error. In 173 test designs the innermost atoms alone moved the mean by at most about 0.25 eV.", "bulk_HSE06_and_r2SCAN_edges_seconds_on_16_CPUs": 100, "crystals": ["Ta₂O₅ is indexed in C2/c, with a = 12.782 Å, b = 4.846 Å, c = 5.512 Å, β = 104.2°, as DFT relaxed it. It started from the Crystallography Open Database's entry 1528678, of Nb2O5, which PET-MAD relaxed first."], "structure_relaxed_by_PET_MAD": {"cell_angstrom": [[-9.691, 0.0, 0.0], [-4.846, -11.024, 0.0], [0.0, 0.0, 31.038]], "elements": ["O", "O", "O", "O", "O", "O", "O", "O", "Ta", "Ta", "Ta", "Ta", "Ta", "Ta", "Ta", "Ta", "O", "O", "O", "O", "O", "O", "O", "O", "O", "O", "O", "O", "O", "O", "O", "O", "O", "O", "O", "O", "O", "O", "O", "O", "Ta", "Ta", "Ta", "Ta", "Ta", "Ta", "Ta", "Ta", "O", "O", "O", "O", "O", "O", "O", "O", "O", "O", "O", "O", "O", "O", "O", "O", "Ta", "Ta", "Ta", "Ta", "Ta", "Ta", "Ta", "Ta", "O", "O", "O", "O", "O", "O", "O", "O", "O", "O", "O", "O", "O", "O", "O", "O", "O", "O", "O", "O", "O", "O", "O", "O", "Ta", "Ta", "Ta", "Ta", "Ta", "Ta", "Ta", "Ta", "O", "O", "O", "O", "O", "O", "O", "O", "Ti", "Ti", "Ti", "Ti", "Ti", "Ti", "Ti", "Ti", "Ti", "Ti", "Ti", "Ti", "N", "N", "N", "N", "N", "N", "N", "N", "N", "N", "N", "N", "Ti", "Ti", "Ti", "Ti", "Ti", "Ti", "Ti", "Ti", "Ti", "Ti", "Ti", "Ti", "N", "N", "N", "N", "N", "N", "N", "N", "N", "N", "N", "N", "Ti", "Ti", "Ti", "Ti", "Ti", "Ti", "Ti", "Ti", "Ti", "Ti", "Ti", "Ti", "N", "N", "N", "N", "N", "N", "N", "N", "N", "N", "N", "N", "Ti", "Ti", "Ti", "Ti", "Ti", "Ti", "Ti", "Ti", "Ti", "Ti", "Ti", "Ti", "N", "N", "N", "N", "N", "N", "N", "N", "N", "N", "N", "N"], "positions_angstrom": [[-9.545, -5.083, 5.5], [-4.699, -5.083, 5.5], [-9.545, -10.595, 5.5], [-4.699, -10.595, 5.5], [-4.989, -2.327, 5.5], [-9.835, -2.327, 5.5], [-4.989, -7.839, 5.5], [-9.835, -7.839, 5.5], [-8.612, -1.079, 6.303], [-3.766, -1.079, 6.303], [-8.612, -6.591, 6.303], [-3.766, -6.591, 6.303], [-5.924, -3.836, 6.302], [-10.769, -3.836, 6.302], [-5.924, -9.348, 6.302], [-10.769, -9.348, 6.302], [-7.401, -2.585, 6.341], [-2.555, -2.585, 6.341], [-7.401, -8.098, 6.341], [-12.247, -8.098, 6.341], [-11.979, -10.855, 6.339], [-7.133, -10.855, 6.339], [-7.133, -5.342, 6.339], [-11.979, -5.342, 6.339], [-9.205, -0.983, 8.094], [-4.359, -0.983, 8.094], [-9.205, -6.495, 8.094], [-4.359, -6.495, 8.094], [-5.333, -3.739, 8.094], [-10.179, -3.739, 8.094], [-5.333, -9.252, 8.094], [-10.179, -9.252, 8.094], [-6.991, -1.868, 9.439], [-2.145, -1.868, 9.439], [-6.991, -7.38, 9.439], [-11.836, -7.38, 9.439], [-7.547, -4.624, 9.439], [-2.701, -4.624, 9.439], [-7.547, -10.136, 9.439], [-12.393, -10.136, 9.439], [-6.042, -3.396, 9.828], [-10.888, -3.396, 9.828], [-6.042, -8.908, 9.828], [-10.888, -8.908, 9.828], [-8.495, -0.64, 9.827], [-3.649, -0.64, 9.827], [-8.495, -6.152, 9.827], [-3.649, -6.152, 9.827], [-5.196, -5.192, 10.637], [-10.042, -5.192, 10.637], [-5.196, -10.705, 10.637], [-10.042, -10.705, 10.637], [-9.341, -2.436, 10.637], [-4.496, -2.436, 10.637], [-9.341, -7.949, 10.637], [-4.496, -7.949, 10.637], [-6.925, -3.531, 11.785], [-2.076, -3.502, 11.783], [-6.912, -9.021, 11.757], [-11.764, -9.024, 11.834], [-7.625, -0.723, 11.827], [-2.761, -0.786, 11.761], [-7.63, -6.259, 11.791], [-2.78, -6.264, 11.788], [-6.053, -5.335, 12.533], [-10.905, -5.327, 12.513], [-6.023, -10.883, 12.435], [-10.912, -10.804, 12.64], [-8.479, -2.578, 12.499], [-3.65, -2.577, 12.508], [-8.469, -8.084, 12.489], [-3.63, -8.072, 12.566], [-5.154, -1.324, 12.94], [-9.98, -1.367, 13.004], [-5.144, -6.877, 12.937], [-10.011, -6.854, 12.944], [-9.402, -4.095, 12.988], [-4.584, -4.095, 12.951], [-9.409, -9.606, 12.95], [-4.538, -9.614, 12.982], [-7.674, -2.253, 14.26], [-3.12, -2.192, 14.339], [-7.895, -7.721, 14.284], [-12.656, -7.598, 14.398], [-6.593, -5.157, 14.422], [-11.687, -4.876, 14.283], [-6.892, -10.424, 14.082], [-11.284, -10.493, 14.648], [-9.336, -0.449, 15.757], [-4.611, -0.467, 16.73], [-9.555, -5.969, 15.776], [-4.736, -6.224, 16.833], [-5.049, -3.425, 16.081], [-9.926, -3.14, 16.063], [-5.03, -8.687, 15.722], [-10.036, -8.672, 16.766], [-8.372, -2.075, 15.957], [-3.576, -2.056, 16.134], [-8.515, -7.643, 16.044], [-3.568, -7.619, 16.173], [-6.184, -4.949, 16.21], [-10.986, -4.766, 15.988], [-6.121, -10.329, 15.741], [-11.014, -10.383, 16.5], [-7.577, -3.837, 16.762], [-2.616, -3.404, 17.036], [-7.473, -9.245, 16.499], [-12.583, -9.208, 17.048], [-7.121, -1.044, 17.066], [-2.096, -0.855, 16.456], [-7.27, -6.638, 16.972], [-11.854, -6.138, 16.991], [-14.292, -6.542, 19.214], [-11.419, -5.757, 19.158], [-8.576, -4.735, 19.288], [-15.43, -3.799, 19.361], [-15.87, -10.273, 19.316], [-13.078, -9.329, 19.17], [-10.102, -8.469, 19.174], [-17.025, -7.476, 19.175], [-12.524, -3.01, 19.179], [-14.672, -13.021, 19.344], [-11.858, -12.119, 19.182], [-18.632, -11.24, 19.212], [-13.435, -4.766, 19.221], [-10.561, -3.888, 19.122], [-7.797, -2.895, 19.244], [-19.459, -13.049, 19.128], [-15.048, -8.427, 19.083], [-12.248, -7.534, 19.219], [-9.376, -6.606, 19.09], [-16.231, -5.608, 19.199], [-16.647, -12.135, 19.19], [-13.868, -11.192, 19.145], [-10.971, -10.293, 19.028], [-17.852, -9.357, 19.168], [-16.224, -5.7, 21.322], [-13.392, -4.779, 21.324], [-10.61, -3.876, 21.302], [-7.78, -2.898, 21.34], [-17.892, -9.338, 21.287], [-15.046, -8.423, 21.287], [-12.22, -7.528, 21.298], [-9.39, -6.62, 21.275], [-19.48, -13.01, 21.313], [-16.695, -12.119, 21.315], [-13.804, -11.186, 21.31], [-10.98, -10.286, 21.26], [-14.228, -6.602, 21.279], [-11.398, -5.703, 21.262], [-8.574, -4.767, 21.285], [-15.438, -3.838, 21.322], [-15.851, -10.274, 21.294], [-13.02, -9.359, 21.264], [-10.196, -8.445, 21.249], [-17.059, -7.514, 21.262], [-12.611, -2.938, 21.284], [-14.651, -13.031, 21.311], [-11.809, -12.101, 21.281], [-18.674, -11.189, 21.266], [-14.23, -6.602, 23.426], [-11.403, -5.684, 23.426], [-8.577, -4.765, 23.426], [-15.441, -3.846, 23.426], [-15.845, -10.277, 23.426], [-13.019, -9.358, 23.426], [-10.192, -8.44, 23.426], [-17.057, -7.521, 23.426], [-12.615, -2.927, 23.426], [-14.634, -13.033, 23.426], [-11.807, -12.114, 23.426], [-18.672, -11.196, 23.426], [-13.422, -4.765, 23.426], [-10.596, -3.846, 23.426], [-7.769, -2.928, 23.426], [-19.48, -13.033, 23.426], [-15.038, -8.44, 23.426], [-12.211, -7.521, 23.426], [-9.384, -6.602, 23.426], [-16.249, -5.684, 23.426], [-16.653, -12.114, 23.426], [-13.826, -11.196, 23.426], [-11.0, -10.277, 23.426], [-17.864, -9.358, 23.426], [-16.249, -5.684, 25.538], [-13.422, -4.765, 25.538], [-10.596, -3.846, 25.538], [-7.769, -2.928, 25.538], [-17.864, -9.358, 25.538], [-15.038, -8.44, 25.538], [-12.211, -7.521, 25.538], [-9.384, -6.602, 25.538], [-19.48, -13.033, 25.538], [-16.653, -12.114, 25.538], [-13.826, -11.196, 25.538], [-11.0, -10.277, 25.538], [-14.23, -6.602, 25.538], [-11.403, -5.684, 25.538], [-8.577, -4.765, 25.538], [-15.441, -3.846, 25.538], [-15.845, -10.277, 25.538], [-13.019, -9.358, 25.538], [-10.192, -8.44, 25.538], [-17.057, -7.521, 25.538], [-12.615, -2.927, 25.538], [-14.634, -13.033, 25.538], [-11.807, -12.114, 25.538], [-18.672, -11.196, 25.538]]}, "structure_relaxed_by_DFT": {"cell_angstrom": [[-9.691, 0.0, 0.0], [-4.846, -11.024, 0.0], [0.0, 0.0, 31.038]], "elements": ["O", "O", "O", "O", "O", "O", "O", "O", "Ta", "Ta", "Ta", "Ta", "Ta", "Ta", "Ta", "Ta", "O", "O", "O", "O", "O", "O", "O", "O", "O", "O", "O", "O", "O", "O", "O", "O", "O", "O", "O", "O", "O", "O", "O", "O", "Ta", "Ta", "Ta", "Ta", "Ta", "Ta", "Ta", "Ta", "O", "O", "O", "O", "O", "O", "O", "O", "O", "O", "O", "O", "O", "O", "O", "O", "Ta", "Ta", "Ta", "Ta", "Ta", "Ta", "Ta", "Ta", "O", "O", "O", "O", "O", "O", "O", "O", "O", "O", "O", "O", "O", "O", "O", "O", "O", "O", "O", "O", "O", "O", "O", "O", "Ta", "Ta", "Ta", "Ta", "Ta", "Ta", "Ta", "Ta", "O", "O", "O", "O", "O", "O", "O", "O", "Ti", "Ti", "Ti", "Ti", "Ti", "Ti", "Ti", "Ti", "Ti", "Ti", "Ti", "Ti", "N", "N", "N", "N", "N", "N", "N", "N", "N", "N", "N", "N", "Ti", "Ti", "Ti", "Ti", "Ti", "Ti", "Ti", "Ti", "Ti", "Ti", "Ti", "Ti", "N", "N", "N", "N", "N", "N", "N", "N", "N", "N", "N", "N", "Ti", "Ti", "Ti", "Ti", "Ti", "Ti", "Ti", "Ti", "Ti", "Ti", "Ti", "Ti", "N", "N", "N", "N", "N", "N", "N", "N", "N", "N", "N", "N", "Ti", "Ti", "Ti", "Ti", "Ti", "Ti", "Ti", "Ti", "Ti", "Ti", "Ti", "Ti", "N", "N", "N", "N", "N", "N", "N", "N", "N", "N", "N", "N"], "positions_angstrom": [[-9.545, -5.083, 5.5], [-4.699, -5.083, 5.5], [-9.545, -10.595, 5.5], [-4.699, -10.595, 5.5], [-4.989, -2.327, 5.5], [-9.835, -2.327, 5.5], [-4.989, -7.839, 5.5], [-9.835, -7.839, 5.5], [-8.612, -1.079, 6.303], [-3.766, -1.079, 6.303], [-8.612, -6.591, 6.303], [-3.766, -6.591, 6.303], [-5.924, -3.836, 6.302], [-10.769, -3.836, 6.302], [-5.924, -9.348, 6.302], [-10.769, -9.348, 6.302], [-7.401, -2.585, 6.341], [-2.555, -2.585, 6.341], [-7.401, -8.098, 6.341], [-12.247, -8.098, 6.341], [-11.979, -10.855, 6.339], [-7.133, -10.855, 6.339], [-7.133, -5.342, 6.339], [-11.979, -5.342, 6.339], [-9.205, -0.983, 8.094], [-4.359, -0.983, 8.094], [-9.205, -6.495, 8.094], [-4.359, -6.495, 8.094], [-5.333, -3.739, 8.094], [-10.179, -3.739, 8.094], [-5.333, -9.252, 8.094], [-10.179, -9.252, 8.094], [-6.991, -1.868, 9.439], [-2.145, -1.868, 9.439], [-6.991, -7.38, 9.439], [-11.836, -7.38, 9.439], [-7.547, -4.624, 9.439], [-2.701, -4.624, 9.439], [-7.547, -10.136, 9.439], [-12.393, -10.136, 9.439], [-6.042, -3.396, 9.828], [-10.888, -3.396, 9.828], [-6.042, -8.908, 9.828], [-10.888, -8.908, 9.828], [-8.495, -0.64, 9.827], [-3.649, -0.64, 9.827], [-8.495, -6.152, 9.827], [-3.649, -6.152, 9.827], [-5.196, -5.192, 10.637], [-10.042, -5.192, 10.637], [-5.196, -10.705, 10.637], [-10.042, -10.705, 10.637], [-9.341, -2.436, 10.637], [-4.496, -2.436, 10.637], [-9.341, -7.949, 10.637], [-4.496, -7.949, 10.637], [-6.921, -3.515, 11.742], [-2.083, -3.484, 11.746], [-6.91, -9.002, 11.722], [-11.765, -9.015, 11.822], [-7.643, -0.713, 11.815], [-2.76, -0.768, 11.728], [-7.63, -6.248, 11.748], [-2.779, -6.246, 11.752], [-6.066, -5.306, 12.547], [-10.914, -5.278, 12.533], [-6.033, -10.856, 12.445], [-10.974, -10.752, 12.835], [-8.455, -2.53, 12.504], [-3.669, -2.523, 12.534], [-8.472, -8.066, 12.502], [-3.616, -8.044, 12.579], [-5.142, -1.291, 12.961], [-9.986, -1.344, 12.999], [-5.135, -6.845, 12.928], [-9.995, -6.814, 12.929], [-9.405, -4.061, 12.958], [-4.592, -4.071, 12.951], [-9.43, -9.573, 12.953], [-4.545, -9.592, 12.978], [-7.658, -2.253, 14.244], [-3.053, -2.175, 14.316], [-7.855, -7.706, 14.263], [-12.625, -7.563, 14.358], [-6.654, -5.118, 14.384], [-11.668, -4.839, 14.285], [-6.915, -10.4, 14.07], [-11.314, -10.491, 14.666], [-9.297, -0.387, 15.746], [-4.544, -0.441, 16.762], [-9.519, -5.913, 15.754], [-4.751, -6.163, 16.816], [-5.051, -3.379, 16.029], [-9.902, -3.091, 16.145], [-5.053, -8.607, 15.661], [-10.024, -8.547, 16.776], [-8.366, -2.01, 15.942], [-3.552, -2.005, 16.114], [-8.498, -7.601, 16.026], [-3.577, -7.566, 16.131], [-6.176, -4.893, 16.169], [-10.947, -4.722, 15.993], [-6.106, -10.278, 15.72], [-10.984, -10.33, 16.832], [-7.56, -3.83, 16.787], [-2.629, -3.385, 16.989], [-7.459, -9.224, 16.501], [-12.63, -9.128, 16.996], [-7.084, -1.099, 17.03], [-2.039, -0.838, 16.407], [-7.253, -6.609, 16.95], [-11.866, -6.095, 16.928], [-14.351, -6.474, 19.099], [-11.488, -5.692, 19.081], [-8.622, -4.685, 19.156], [-15.488, -3.742, 19.26], [-15.957, -10.21, 19.206], [-13.226, -9.226, 19.058], [-10.035, -8.432, 18.99], [-17.012, -7.429, 19.076], [-12.551, -2.966, 19.089], [-14.739, -12.967, 19.226], [-11.937, -12.08, 19.079], [-18.651, -11.232, 19.03], [-13.479, -4.71, 19.156], [-10.607, -3.836, 19.038], [-7.844, -2.855, 19.195], [-19.524, -13.002, 19.096], [-15.107, -8.372, 18.999], [-12.312, -7.474, 19.148], [-9.422, -6.538, 19.043], [-16.284, -5.554, 19.14], [-16.676, -12.091, 19.117], [-13.903, -11.143, 19.06], [-11.007, -10.242, 18.9], [-17.886, -9.316, 19.1], [-16.303, -5.63, 21.226], [-13.434, -4.726, 21.221], [-10.629, -3.828, 21.191], [-7.834, -2.849, 21.24], [-17.943, -9.288, 21.199], [-15.094, -8.368, 21.185], [-12.254, -7.487, 21.178], [-9.45, -6.564, 21.168], [-19.535, -12.952, 21.216], [-16.743, -12.062, 21.216], [-13.84, -11.135, 21.205], [-11.001, -10.238, 21.0], [-14.283, -6.544, 21.187], [-11.447, -5.649, 21.179], [-8.624, -4.718, 21.18], [-15.483, -3.785, 21.225], [-15.901, -10.22, 21.194], [-13.073, -9.304, 21.158], [-10.234, -8.396, 21.148], [-17.109, -7.461, 21.177], [-12.654, -2.885, 21.198], [-14.697, -12.974, 21.21], [-11.857, -12.044, 21.199], [-18.711, -11.143, 21.163], [-14.277, -6.549, 23.328], [-11.45, -5.631, 23.328], [-8.623, -4.712, 23.328], [-15.488, -3.793, 23.328], [-15.892, -10.224, 23.328], [-13.065, -9.305, 23.328], [-10.239, -8.387, 23.328], [-17.104, -7.468, 23.328], [-12.662, -2.874, 23.328], [-14.681, -12.98, 23.328], [-11.854, -12.062, 23.328], [-18.719, -11.143, 23.328], [-13.469, -4.712, 23.328], [-10.642, -3.793, 23.328], [-7.816, -2.874, 23.328], [-19.526, -12.98, 23.328], [-15.084, -8.387, 23.328], [-12.258, -7.468, 23.328], [-9.431, -6.549, 23.328], [-16.296, -5.631, 23.328], [-16.7, -12.062, 23.328], [-13.873, -11.143, 23.328], [-11.046, -10.224, 23.328], [-17.911, -9.305, 23.328], [-16.296, -5.631, 25.44], [-13.469, -4.712, 25.44], [-10.642, -3.793, 25.44], [-7.816, -2.874, 25.44], [-17.911, -9.305, 25.44], [-15.084, -8.387, 25.44], [-12.258, -7.468, 25.44], [-9.431, -6.549, 25.44], [-19.526, -12.98, 25.44], [-16.7, -12.062, 25.44], [-13.873, -11.143, 25.44], [-11.046, -10.224, 25.44], [-14.277, -6.549, 25.44], [-11.45, -5.631, 25.44], [-8.623, -4.712, 25.44], [-15.488, -3.793, 25.44], [-15.892, -10.224, 25.44], [-13.065, -9.305, 25.44], [-10.239, -8.387, 25.44], [-17.104, -7.468, 25.44], [-12.662, -2.874, 25.44], [-14.681, -12.98, 25.44], [-11.854, -12.062, 25.44], [-18.719, -11.143, 25.44]]}, "run_times": ["search of a film's placings with PET-MAD (208 atoms): 200 s on 16 vCPUs (AMD EPYC).", "r²SCAN+rVV10 relaxation of a slab, 5 runs (96 to 208 atoms): 52 to 5,121 s each on 16 vCPUs (AMD EPYC, Intel Xeon).", "r²SCAN+rVV10 levels of a slab (208 atoms): 192 s on 16 vCPUs (AMD EPYC)."]}